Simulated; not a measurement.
{"title": "Selective deposition: a molecule's loss from a full layer of BuSH [butanethiol] on wurtzite CoO(0001) with 5.7 bridging OH per nm² (a model of cobalt's native oxide), by H₂O [water]", "notation": "A star marks what is bound to the surface. Where an atom or a bond is called the face's, it may be the layer's.", "scope": "Only a few sorts of loss were searched, and “the by-product” is whatever leaves the layer. No other isomer of what leaves was searched.", "series": [{"series": "Selective deposition: a molecule's loss from a layer of BuSH [butanethiol] on each surface, by H₂O [water]", "what_changes": "the surface"}, {"series": "Selective deposition: a molecule's loss from a layer of each inhibitor on wurtzite CoO(0001) with 5.7 bridging OH per nm² (a model of cobalt's native oxide), by H₂O [water]", "what_changes": "the inhibitor"}, {"series": "Selective deposition: a molecule's loss from a layer of BuSH [butanethiol] on wurtzite CoO(0001) with 5.7 bridging OH per nm² (a model of cobalt's native oxide), by each co-reactant", "what_changes": "the co-reactant"}], "method": {"slab": "The slab was cut from the bulk crystal, with 3 bilayers, an OH across each pair of top Co, and H on half of its back's O, so that every Co is Co(II) with four bonds. The whole slab was relaxed, and its lowest bilayer then held. An anneal with a learned potential moved half of the OH to other pairs, which r²SCAN+rVV10 found lower. Its moments are opposed, in the lowest collinear order that a search found, and its lattice is kept hexagonal. It carries a layer of C₄H₉S from BuSH, held by S–Co bonds, in place of some of the face's OH (BuSH + OH* → C₄H₉S* + H₂O), with 8 in the cell, or 5.7 per nm². Learned potentials proposed that packing, and it's full by our own criterion. For each sort of loss up to three molecules were tried, from the half that the potential finds better held (or the nearest pairs, for a disulfide), and the easiest is given. A weaker one may go sooner, and the last ones later. For this record DFT relaxed all but the 40 held atoms of the slab's 216 (Co₄₈C₃₂H₈₀S₈O₄₈), in a periodic cell of 12.74 by 12.74 Å at 120° (1.40 nm²) that is 30 Å high.", "dft": "Plane-wave PAW DFT in our DFT code, with a cutoff of 540 eV (around which the plane waves fade out), the Γ point alone, Gaussian smearing of 0.01 eV and a dipole correction. Each gas is one molecule in a box, at the same cutoff. Structures were converged on r²SCAN+rVV10's own forces, to 0.03 eV/Å unless a doubt says otherwise, by our optimiser, in which a learned potential only chooses the next point. Each energy is then a single point with a search for lower electronic states, magnetic ones included. That search keeps the slab's magnetic order. The values in HSE06-D3(BJ), optB88-vdW and rev-vdW-DF2 are such single points on r²SCAN+rVV10's structures, and not those methods' own minima or saddles. ωB97M-V was run only where r²SCAN+rVV10 gives the slab a gap of over 1.2 eV in all the states concerned.", "search_for_poses": "The bound state is the lowest unreacted one that the searches for reactions met, so only places near the reacting sites were tried.", "search_for_reactions": "The sorts of reaction were chosen by rule, from the molecule's groups and the face's sites. Each was searched with the potential PET-MAD (PET-MAD-S 1.6, learned from r²SCAN without spin), with D3(BJ) added, from many docked starts at a few sites of each kind, by climbing from half-made bonds and by driving them. DFT followed the likeliest paths of the likeliest sorts, going by their tops and by how firmly their products are held. A product is its own path's, and a lower one may lie at another site. A saddle has a negative curvature in DFT, and was followed down on both sides. No barrier was searched for between the gas, the bound state and a path's own start. A lower path, or another reaction altogether, may exist.", "warnings": "The optimiser's points go through the program's interface for dynamics, which can warn of a trajectory's energy whenever the search jumps to an unrelated structure. A real change of electronic state at a given structure shows against its single point, and is then listed as a doubt.", "states": "All of these are r²SCAN+rVV10's, unless a key names another method. An atom's number is its place in the cell, and a bonded neighbour is any atom within about 1.3 times the sum of the covalent radii, which at a saddle can be a mere contact. Energies count from the surface before the step, with any arriving gas far away. An imaginary wavenumber is from DFT's curvature along a direction that the optimiser's model gave, so its size is a lower limit. Atoms' moments are Hirshfeld's. A slab's gap and edges are those of the whole thin slab at its k-points, surface states and underside included, so they aren't the material's own. Where a molecule has no bound empty level, its LUMO is a state of its box. The dipole is the whole cell's, and is positive where its positive end is on top. Lists of vibrations hold the other atoms still, and so can give a smaller imaginary one. Positions are those of the molecule and the atoms that hold it, with the vacuum along +z."}, "known_errors": ["This method's transition states missed our check against measurements: r²SCAN+rVV10 put 18 of 19, mostly of small molecules on silicon and metals, lower against the gas than experiments do, and was off by 0.38 eV on average (76% of their mean size, or 3.7 decades in a rate at 250 °C), and rev-vdW-DF2 by 0.30 eV (59%). A second check judged r²SCAN+rVV10's mean errors by pass marks that we fixed beforehand. Its measurements are mostly of small molecules, and its desorptions mostly of weakly bound ones, near 200 K. The 55 free-energy barriers to desorption from metals were 22% off, mostly too high, which passes, but is no better than guessing one value for all (rev-vdW-DF2 was 30% off, mostly too low, and misses). Without Au and Ag r²SCAN+rVV10's error is 32%, which would miss. The 31 on bare oxides and graphite were 18% off, which passes (rev-vdW-DF2 was 29% off, and misses). The 20 prefactors of desorption were 1.5 decades off, mostly too high, which only just passes, but is no better than guessing one value for all. The 16 free-energy barriers to a first reaction on metals were 26% off, mostly too low, which misses (rev-vdW-DF2 was 26% off, mostly too low, and misses). The 14 free-energy barriers to a layer's decomposition on metals were 51% off, mostly too high, which misses, and is no better than guessing one value for all (rev-vdW-DF2 was 50% off, and misses). The worst was four times too high, in a perfect layer that left its fragments no free site, and 3 more layers gave no value. The 10 chances that a precursor reacts at a collision were 4.2 decades off, too high in 8, which misses, and is no better than guessing one value for all (rev-vdW-DF2 was 4.0 decades off, too high in 8, and misses). About half of those references are our estimates from the dose that saturates a face, whereas the calculation is for its best site. The 12 chances that H₂ or CH₄ reacts at a collision with a metal were 1.6 decades off, too high in 12, which passes (rev-vdW-DF2 was 1.0 decades off, too high in 10, and passes). The 43 full layers' densities were 27% off, which misses. On metals the outcome was right for 42 of 43 molecules that react on heating, and 18 of 27 that leave whole, which misses. Another 5 of its slowest cases hadn't ended. No rate was checked for a precursor of Mo, Ru or Hf, on a native oxide, or for any precursor on a layer.", "Four cases with cobalt's spin, three of them on its oxide, were repeated in VASP as r²SCAN+rVV10 single points. Of their 14 energies, 12 agree within 0.03 eV (by 1% of their mean size, on average). The other two are 0.4 and 1.1 eV higher in VASP (32% and 24%), which kept another spin in the first, and probably another electronic state in the second. Two repeats on the metal didn't finish.", "Outside the rates, energies are electronic ones, extrapolated to no smearing, with no zero-point, thermal or entropy terms and no spin–orbit coupling. They hold for this slab and coverage, and the slab's size wasn't varied for this case.", "The layer is one small, perfect patch, and its neighbours' rearranging adds noise to every energy. A molecule beside a gap, a step or an earlier loss may go much sooner. One that has made further bonds to the face or to its neighbours, which this layer leaves out, may go much later.", "These are calculated steps on ideal slabs, and no forecast of whether or where a film grows, even where the methods agree. A rule that we built on such steps called 22 of 50 published cases of selective deposition rightly (44%), where always saying “no selectivity” gets 25.", "On the cobalt oxide, rev-vdW-DF2 and optB88-vdW nearly close the slab's gap (to 0.1 and 0.2 eV, against 0.9 in r²SCAN+rVV10 and 2.6 in HSE06-D3(BJ)), so their values there deserve less trust. For two layers' loss by heat they put the products 0.4 to 1.1 eV (18 to 36%) below r²SCAN+rVV10's, where HSE06-D3(BJ) put them 0.3 eV above."], "doubts": ["A real native oxide is disordered, has the metal beneath it, and is closer to Co(OH)₂ and rock-salt CoO, whose Co has six bonds. Wurtzite stands in for those because a rock-salt slab had several orbital states within about 0.1 eV, between which repeated runs differed. No Hubbard U is applied to Co.", "Some of these results are doubtful; see the notes after them."], "binding": {"value": {"quantity": "adsorption energy, which is negative where it binds. With its sign turned it's the barrier to desorption, if none lies in the way of adsorption", "eV": {"r²SCAN+rVV10": -0.2, "HSE06-D3(BJ)": -0.13, "optB88-vdW": 0.07, "rev-vdW-DF2": 0.15}, "agreement": "The slab's 4 methods with dispersion disagree on the sign, and span 0.35 eV, or 175% of r²SCAN+rVV10's value."}, "held_by": "1 bond between its O and the face's Co and 2 hydrogen bonds between its H and the face's S", "shortest_distances_Å": {"its O to the face's Co": 1.99, "its H to the face's S": 2.23}, "states": {"the surface alone": {"bonded_neighbours_Å": {"Co85": "O70 1.97, O65 1.97, O69 1.99, S165 2.39", "S165": "C164 1.84, Co84 2.35, Co85 2.39"}, "bader_charges_e": {"Co85": 1.19, "S165": -0.56}, "moments_muB": {"cell": 0.0, "Co93": 2.52, "Co85": -2.52, "Co28": 2.49, "Co27": -2.49}, "gap_eV": {"r²SCAN+rVV10": 1.0, "HSE06-D3(BJ)": 2.74}, "band_edges_from_the_vacuum_eV": {"r²SCAN+rVV10": {"highest_filled": -3.98, "lowest_empty": -2.98}, "HSE06-D3(BJ)": {"highest_filled": -5.07, "lowest_empty": -2.32}}, "dipole_e_Å": -0.49}, "the free molecule": {"bonded_neighbours_Å": {"O217": "H218 0.96, H219 0.96", "H218": "O217 0.96"}, "bader_charges_e": {"O217": -1.13, "H218": 0.57}, "homo_lumo_gap_eV": {"r²SCAN+rVV10": 7.22, "HSE06-D3(BJ)": 7.97}}, "the bound molecule": {"bonded_neighbours_Å": {"Co85": "O69 1.94, O70 1.96, O65 1.96, O217 1.99", "S165": "C164 1.84, Co84 2.26", "O217": "H219 0.97, H218 0.98, Co85 1.99", "H218": "O217 0.98"}, "bader_charges_e": {"Co85": 1.28, "S165": -0.56, "O217": -1.24, "H218": 0.61, "sum over the atoms from the gas": -0.03}, "moments_muB": {"cell": 0.0, "Co85": -2.53, "Co93": 2.52, "Co81": 2.5, "Co88": 2.5}, "gap_eV": {"r²SCAN+rVV10": 1.0, "HSE06-D3(BJ)": 2.72}, "dipole_e_Å": -0.44}}, "vibrations": {"method": "r²SCAN+rVV10, harmonic, with imaginary wavenumbers written as negative", "moving_atoms": "H2O", "zero_point_energy_less_the_reactants_eV": 0.09, "wavenumbers_per_cm": [3543, 3379, 1449, 760, 533, 453, 370, 199, 181]}, "positions_Å": "O65 -4.96 11.96 12.20; O69 -1.66 11.86 12.36; O70 -3.12 14.76 12.16; Co84 -4.77 10.18 12.98; Co85 -3.29 12.88 12.66; C164 -5.34 11.15 16.23; S165 -4.08 10.39 15.12; O217 -4.00 13.35 14.46; H218 -3.79 12.60 15.06; H219 -3.78 14.22 14.84"}, "reactions": [{"sort": "the group's replacement by the co-reactant", "equation": "C₄H₉S* + H₂O → BuSH + OH*", "reacting_bonds": {"where_the_path's_search_began": "at a Co atom bonded to three O and one S, for the second molecule that was tried", "bonds_to_form": ["H218–S165", "O217–Co85"], "bonds_to_break": ["O217–H218"], "bonds_free_to_break_or_stay": ["S165–Co84", "S165–Co85"]}, "outcome": "One saddle was found on the path. The product has a lower form, which a learned potential found and DFT relaxed, and the way to it wasn't calculated.", "values": [{"quantity": "barrier, from the bound molecule to the highest saddle", "eV": {"r²SCAN+rVV10": 0.33, "HSE06-D3(BJ)": 0.4, "optB88-vdW": 0.28, "rev-vdW-DF2": 0.28}, "agreement": "The slab's 4 methods with dispersion span 0.12 eV, or 36% of r²SCAN+rVV10's value."}, {"quantity": "energy of the highest saddle, from the reactants apart", "eV": {"r²SCAN+rVV10": 0.12, "HSE06-D3(BJ)": 0.26, "optB88-vdW": 0.35, "rev-vdW-DF2": 0.43}, "agreement": "The slab's 4 methods with dispersion agree on the sign, and span 0.31 eV, or 258% of r²SCAN+rVV10's value."}, {"quantity": "reaction energy with all the products on the surface, from the reactants apart", "eV": {"r²SCAN+rVV10": -0.08, "HSE06-D3(BJ)": 0.1, "optB88-vdW": 0.1, "rev-vdW-DF2": 0.2}, "agreement": "The slab's 4 methods with dispersion disagree on the sign, and span 0.28 eV, about a value near zero."}, {"quantity": "reaction energy with the by-product in the gas, from the reactants apart", "eV": {"r²SCAN+rVV10": 1.37, "HSE06-D3(BJ)": 1.58, "optB88-vdW": 1.51, "rev-vdW-DF2": 1.3}, "agreement": "The slab's 4 methods with dispersion agree on the sign, and span 0.28 eV, or 20% of r²SCAN+rVV10's value."}, {"quantity": "the same, with the product in its settled form", "eV": {"r²SCAN+rVV10": 0.77, "HSE06-D3(BJ)": 0.9, "optB88-vdW": 1.09, "rev-vdW-DF2": 0.92}, "agreement": "The slab's 4 methods with dispersion agree on the sign, and span 0.32 eV, or 42% of r²SCAN+rVV10's value."}, {"quantity": "desorption energy of the by-product, which includes the surface's relaxation afterwards, with no barrier searched for", "eV": {"r²SCAN+rVV10": 1.45, "HSE06-D3(BJ)": 1.48, "optB88-vdW": 1.41, "rev-vdW-DF2": 1.1}, "agreement": "The slab's 4 methods with dispersion agree on the sign, and span 0.38 eV, or 26% of r²SCAN+rVV10's value."}], "states": [{"state": "the path's start", "is": "a minimum", "energy_eV": -0.2, "lengths_Å": {"H218–S165": 2.23, "O217–Co85": 1.99, "O217–H218": 0.98, "S165–Co84": 2.26, "S165–Co85": 3.59}, "bonded_neighbours_Å": {"Co84": "O80 1.95, O65 1.96, O68 2.02, S165 2.26", "Co85": "O69 1.94, O70 1.96, O65 1.96, O217 1.99", "S165": "C164 1.84, Co84 2.26", "O217": "H219 0.97, H218 0.98, Co85 1.99", "H218": "O217 0.98"}, "bader_charges_e": {"Co84": 1.16, "Co85": 1.28, "S165": -0.56, "O217": -1.24, "H218": 0.61, "sum over the atoms from the gas": -0.03}, "moments_muB": {"cell": 0.0, "Co85": -2.53, "Co93": 2.52, "Co81": 2.5, "Co88": 2.5}, "gap_eV": {"r²SCAN+rVV10": 1.0, "HSE06-D3(BJ)": 2.72}, "dipole_e_Å": -0.44}, {"state": "the saddle", "is": "a saddle", "energy_eV": 0.12, "lengths_Å": {"H218–S165": 1.48, "O217–Co85": 1.97, "O217–H218": 1.4, "S165–Co84": 2.36, "S165–Co85": 3.55}, "angles_deg": {"O217–H218–S165": 159, "Co84–S165–H218": 88, "Co85–S165–H218": 33, "H218–O217–Co85": 91, "S165–Co85–O217": 53}, "imaginary_wavenumber_per_cm": 383, "bonded_neighbours_Å": {"Co84": "O65 1.92, O80 1.93, O68 1.97, S165 2.36", "Co85": "O70 1.94, O69 1.95, O217 1.97, O65 2.00", "S165": "H218 1.48, C164 1.85, Co84 2.36", "O217": "H219 0.97, Co85 1.97, Co81 2.20", "H218": "S165 1.48"}, "bader_charges_e": {"Co84": 1.18, "Co85": 1.28, "S165": -0.4, "O217": -1.22, "H218": 0.34}, "moments_muB": {"cell": 0.0, "Co81": 2.55, "Co85": -2.53, "Co93": 2.52, "Co82": -2.5}, "gap_eV": {"r²SCAN+rVV10": 1.04, "HSE06-D3(BJ)": 2.73}, "dipole_e_Å": -0.44, "other_bonds_since_the_reactants": "Co81–O217 formed"}, {"state": "the path's end", "is": "a minimum", "energy_eV": -0.08, "lengths_Å": {"H218–S165": 1.35, "O217–Co85": 1.92, "O217–H218": 2.94, "S165–Co84": 2.33, "S165–Co85": 3.84}, "bonded_neighbours_Å": {"Co84": "O65 1.89, O80 1.93, O68 1.96, S165 2.33", "Co85": "O217 1.92, O69 1.96, O70 1.96, O65 2.02", "S165": "H218 1.35, C164 1.83, Co84 2.33", "O217": "H219 0.97, Co85 1.92, Co81 2.05", "H218": "S165 1.35"}, "bader_charges_e": {"Co84": 1.18, "Co85": 1.29, "S165": -0.05, "O217": -1.23, "H218": -0.03}, "moments_muB": {"cell": 0.0, "Co81": 2.56, "Co85": -2.54, "Co93": 2.52, "Co82": -2.5}, "gap_eV": {"r²SCAN+rVV10": 1.03, "HSE06-D3(BJ)": 2.72}, "dipole_e_Å": -0.36, "other_bonds_since_the_reactants": "Co81–O217 formed"}, {"state": "the surface after the step", "is": "a minimum", "lengths_Å": {"O217–Co85": 1.93}, "bonded_neighbours_Å": {"Co84": "O68 1.85, O65 1.85, O80 1.89", "Co85": "O217 1.93, O70 1.97, O69 1.97, O65 2.03", "O217": "H219 0.97, Co85 1.93, Co81 2.00"}, "bader_charges_e": {"Co84": 1.15, "Co85": 1.3, "O217": -1.22}, "moments_muB": {"cell": 0.0, "Co85": -2.56, "Co81": 2.55, "Co93": 2.52, "Co25": -2.49}, "gap_eV": {"r²SCAN+rVV10": 1.04, "HSE06-D3(BJ)": 2.58}, "band_edges_from_the_vacuum_eV": {"r²SCAN+rVV10": {"highest_filled": -4.08, "lowest_empty": -3.04}, "HSE06-D3(BJ)": {"highest_filled": -5.1, "lowest_empty": -2.51}}, "dipole_e_Å": -0.6, "other_bonds_since_the_reactants": "Co81–O217 formed"}, {"state": "the leaving gas", "is": "a molecule of C₄H₁₀S", "lengths_Å": {"H218–S165": 1.34}, "bonded_neighbours_Å": {"S165": "H218 1.34, C164 1.82", "H218": "S165 1.34"}, "bader_charges_e": {"S165": 0.0, "H218": -0.06}, "homo_lumo_gap_eV": {"r²SCAN+rVV10": 5.38, "HSE06-D3(BJ)": 5.77}}, {"state": "the settled product", "bonded_neighbours_Å": {"Co84": "O80 1.92, O68 1.97, O65 1.97, O217 2.02", "Co85": "O70 1.96, O69 1.97, O65 1.97, O217 2.06", "O217": "H219 0.96, Co84 2.02, Co85 2.06"}, "bader_charges_e": {"Co84": 1.27, "Co85": 1.29, "O217": -1.25}, "moments_muB": {"cell": 0.0, "Co85": -2.55, "Co84": -2.54, "Co93": 2.51, "Co88": 2.51}, "gap_eV": {"r²SCAN+rVV10": 1.02, "HSE06-D3(BJ)": 2.74}, "dipole_e_Å": -0.47}], "vibrations_at_its_top": {"method": "r²SCAN+rVV10, harmonic, with imaginary wavenumbers written as negative", "moving_atoms": "C4H11OS", "zero_point_energy_less_the_reactants_eV": -0.03, "wavenumbers_per_cm": [3636, 3109, 3088, 3082, 3059, 3032, 3028, 3015, 3010, 3001, 1495, 1489, 1481, 1467, 1462, 1395, 1384, 1368, 1323, 1318, 1297, 1250, 1224, 1147, 1117, 1081, 1068, 1028, 914, 901, 806, 778, 740, 701, 686, 554, 434, 406, 350, 259, 249, 229, 203, 165, 131, 122, 117, 100, 71, 58, -350]}, "positions_Å": {"the saddle": "O65 -4.88 11.87 12.11; O68 -3.22 9.07 12.34; O69 -1.68 11.87 12.35; O70 -3.13 14.79 12.12; O80 -6.32 9.26 12.12; Co81 -6.32 12.90 13.09; Co84 -4.78 10.12 12.91; Co85 -3.28 12.93 12.67; C161 -5.66 11.55 20.18; C162 -6.07 11.78 18.73; C163 -5.21 10.99 17.75; C164 -5.63 11.19 16.31; S165 -4.29 10.61 15.16; H166 -5.73 10.50 20.44; H167 -4.62 11.86 20.33; H168 -6.29 12.12 20.87; H169 -6.00 12.85 18.49; H170 -7.13 11.51 18.59; H171 -4.16 11.30 17.88; H172 -5.25 9.93 18.01; H173 -5.78 12.25 16.08; H174 -6.54 10.65 16.06; O217 -4.46 13.28 14.20; H218 -4.15 12.04 14.77; H219 -4.41 14.09 14.73", "the surface after the step": "O65 -4.90 11.80 12.09; O68 -3.11 8.97 12.33; O69 -1.72 11.90 12.35; O70 -3.16 14.72 12.22; O80 -6.35 9.27 11.99; Co81 -6.30 12.89 13.15; Co84 -4.65 9.99 12.41; Co85 -3.36 12.87 12.85; O217 -4.65 13.04 14.27; H219 -4.70 13.77 14.89"}}], "notes_on_the_results": {"doubts": ["The face has rearranged under the bound molecule, in that 1 of its Co–S bonds parted. The binding includes that, and no barrier to it was searched for."]}, "run_times": ["r²SCAN+rVV10 relaxation in our DFT code, with the learned potential PET-MAD, given Zn for Co, choosing the steps, 4 runs (204 to 216 atoms): 378 to 1,543 s each on 16 vCPUs (AMD EPYC, Intel Xeon).", "r²SCAN+rVV10 single point in our DFT code, with a search for lower electronic states, 7 runs (204 to 219 atoms): 290 to 1,374 s each on 16 vCPUs (AMD EPYC, Intel Xeon).", "r²SCAN+rVV10 relaxation of a molecule in our DFT code, with the learned potential PET-MAD choosing the steps, 2 runs (3 to 15 atoms): 14 to 43 s each on 8 vCPUs (AMD EPYC).", "r²SCAN+rVV10 single point of a molecule in our DFT code, with a search for lower electronic states, 2 runs (3 to 15 atoms): 15 to 34 s each on 8 vCPUs (AMD EPYC).", "search for the step's paths with the learned potential PET-MAD and D3(BJ) (219 atoms): 6,767 s on 32 vCPUs (AMD EPYC).", "r²SCAN+rVV10 search for saddles and their ends in our DFT code, with the learned potential PET-MAD, given Zn for Co, choosing the steps (219 atoms): 8,939 s on 16 vCPUs (Intel Xeon).", "anneals by molecular dynamics, and relaxations with a learned potential, and not DFT (204 atoms): 59 s on one shared H100.", "rev-vdW-DF2 single point in our DFT code, with a search for lower electronic states, 2 runs (204 to 216 atoms): 172 to 415 s each on 16 vCPUs (Intel Xeon).", "optB88-vdW single point in our DFT code, with a search for lower electronic states, 2 runs (204 to 216 atoms): 180 to 492 s each on 16 vCPUs (AMD EPYC, Intel Xeon).", "HSE06-D3(BJ) single point in our DFT code, with a search for lower electronic states, 2 runs (204 to 216 atoms): 5,109 to 6,090 s each on 16 vCPUs (Intel Xeon).", "rev-vdW-DF2 single point of a molecule in our DFT code, with a search for lower electronic states, 2 runs (3 to 15 atoms): 9 to 33 s each on 8 vCPUs (AMD EPYC).", "optB88-vdW single point of a molecule in our DFT code, with a search for lower electronic states, 2 runs (3 to 15 atoms): 16 to 30 s each on 8 vCPUs (AMD EPYC).", "HSE06-D3(BJ) single point of a molecule in our DFT code, with a search for lower electronic states, 2 runs (3 to 15 atoms): 10 to 39 s each on 8 vCPUs (AMD EPYC).", "rev-vdW-DF2 single points on 4 structures in our DFT code, with a search for lower electronic states (219 atoms): 1,157 s on 16 vCPUs (AMD EPYC).", "optB88-vdW single points on 4 structures in our DFT code, with a search for lower electronic states (219 atoms): 3,514 s on 16 vCPUs (Intel Xeon).", "HSE06-D3(BJ) single points on 4 structures in our DFT code, with a search for lower electronic states (219 atoms): 14,314 s on 16 vCPUs (Intel Xeon).", "r²SCAN+rVV10 force constants by finite differences in our DFT code, 7 runs (204 to 219 atoms): 1,201 to 8,375 s each on 16 vCPUs (Intel Xeon).", "r²SCAN+rVV10 force constants by finite differences in our DFT code, 2 runs (3 to 15 atoms): 57 to 521 s each on 8 vCPUs (AMD EPYC)."]}